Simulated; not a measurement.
{"material": "amorphous SiO₂/largely crystalline HfO₂ with an oxide layer of 75% Ba and 25% W", "family": "dipole layers between amorphous silica and largely crystalline hafnia", "design": {"dopant": "W", "codopant": "Ba", "share": 75}, "added_cations_1e14_per_cm2": {"Ba": 5.44, "W": 1.81}, "method": "Learned potentials made this structure. NEP89 quenched the two films, and PET-MAD relaxed them, and then, with every mass set to 25 u, melted the middle of the stack at 5000 K, held it at 3200 K for 4.5 ps, cooled it to 1400 K in 9 ps and then to 100 K, and relaxed it. r²SCAN at 500 eV (PAW, Γ point, dipole correction) then relaxed it for up to 12 steps, towards 0.12 eV/Å. Atoms tagged 0 stayed where the potentials put them, and those tagged 2 moved as one body. The undoped stacks' and crystalline oxides' values were calculated beforehand in the DFT code, with the same PAW files. A threshold shift is the vacuum step of a blank, which is the same stack with a layer of HfO₂, less this stack's.", "check_against_measurements": "This method missed its check: for six elements, differences between mean shifts were 0.32 V off, where 0.25 was allowed and predicting no change gives 0.44. That supports a large change's direction, and not its size. The other quantities are unchecked. No measured shift was compared for Ba. No measured shift was compared for W.", "limits": "There is no silicon channel, gate metal or fixed charge, and the layer was put at the interface by hand. The potentials have no explicit long-range electrostatics. PET-MAD's energies favour large dipoles more than r²SCAN's do, so it probably exaggerates differences between layers. The slab's free faces can set its gap. The melt's height is fixed by an assumed volume for each oxide, which the added thickness mostly repeats.", "note": "This is one small glass. Its step scatters from glass to glass by 0.6 to 1.2 V, depending on the layer, so only the mean of many is a prediction. A state's shares are as the DFT code divides it among the atoms, and another division would give other shares.", "zero_of_the_shifts": "The blank only adds HfO₂ to HfO₂, which should shift nothing, yet its vacuum step lies 0.26 ± 0.05 V from that of the stack with no layer, for an unknown cause. So the zero of these shifts is unsure by about that much, and those from the blank were mostly more negative than the measured ones.", "threshold_shift_of_all_cells_V": {"mean": -1.109, "standard_error": 0.077, "cells": 126, "mean_from_the_stack_with_no_layer": -0.844}, "r2SCAN": {"vacuum_step_hafnia_less_silica_eV": -1.626, "slab_gap_eV": 3.119, "highest_filled_state_shares": {"O": 0.94, "Si": 0.03, "Hf": 0.0, "Ba": 0.02, "W": 0.0}, "lowest_empty_state_shares": {"O": 0.42, "Si": 0.01, "Hf": 0.02, "Ba": 0.04, "W": 0.52}, "threshold_shift_V": -0.014, "largest_force_left_eV_per_angstrom": 0.109, "dopants": {"Ba": {"effective_coordination_number": 4.53, "oxygen_bond_angstrom": 2.615, "share_of_its_oxygens_on_Si": 0.46, "share_of_its_oxygens_on_Hf": 0.38}, "W": {"effective_coordination_number": 4.24, "oxygen_bond_angstrom": 1.821, "share_of_its_oxygens_on_Si": 0.2, "share_of_its_oxygens_on_Hf": 0.5}}, "Si_O_Si_bridges": 44, "oxygens_on_one_Si": 9, "O_O_bonds": 0}, "HSE06_on_that_structure": {"vacuum_step_hafnia_less_silica_eV": -1.718, "slab_gap_eV": 4.252}, "structure_from_the_learned_potentials": {"cell_angstrom": [10.5, 10.5, 30.0], "elements": "O O Si O Si O Si O O O O Si O Si O O Si O O O O O O Si O O O O Si O O O Si Si Si O O Si O O Si O Si O O Si Si O O Si O Si Si O Si Si O O O O O O O O O O O Si O O Si Si O O Hf Hf O O O Hf Hf O O O O Hf Hf O Hf O Hf Hf O O O O O O O Hf Hf O O O O O O O O O Hf Hf O O O Hf Hf O O Hf O Hf O O O O Hf O Hf Hf O Hf Hf O O O O O Hf O Hf O O O Ba O Ba O O O O O O O O O Ba Ba W O Ba W O Ba", "tags": "00001100111011010101000000110000100001011011001110101111010001100100101011122122111212212221211121221111211112211212122221222111222112221212122111111111111111111111", "positions_angstrom": [[2.664, 7.051, 7.489], [5.564, 3.476, 7.961], [6.219, 0.589, 6.991], [2.446, 10.055, 8.901], [4.11, 4.093, 11.84], [5.204, 8.079, 11.908], [6.163, 3.412, 6.46], [1.375, 8.033, 5.457], [9.726, 9.986, 12.087], [6.568, 6.612, 10.041], [7.501, 8.239, 18.723], [8.824, 4.387, 7.278], [0.818, 0.543, 10.316], [10.054, 3.158, 13.202], [7.292, 1.156, 8.103], [0.86, 5.906, 10.363], [5.41, 6.345, 5.967], [3.99, 7.092, 9.861], [6.736, 7.254, 5.658], [9.361, 10.117, 9.123], [0.376, 8.959, 7.708], [8.032, 5.595, 7.958], [9.531, 3.603, 8.519], [0.558, 3.048, 8.541], [3.46, 4.846, 8.539], [6.916, 9.828, 6.256], [4.338, 3.349, 13.219], [6.913, 10.18, 10.322], [0.179, 8.973, 6.11], [4.008, 6.889, 5.273], [3.392, 2.081, 8.561], [5.607, 4.732, 5.643], [1.098, 4.498, 11.092], [7.649, 8.38, 6.448], [3.836, 6.4, 8.416], [9.908, 4.815, 6.138], [5.872, 1.86, 5.994], [10.086, 0.875, 11.295], [5.21, 6.528, 7.565], [0.827, 8.504, 10.146], [10.16, 4.06, 15.979], [7.77, 8.082, 8.059], [5.22, 6.828, 10.94], [9.047, 7.029, 10.065], [9.162, 8.438, 5.811], [3.307, 0.58, 7.938], [7.824, 6.808, 9.029], [0.37, 3.345, 14.623], [10.375, 4.346, 12.174], [0.934, 4.253, 6.032], [2.51, 4.509, 11.841], [4.21, 3.451, 8.825], [8.006, 0.466, 9.475], [1.704, 9.478, 13.029], [0.549, 9.796, 9.13], [0.186, 8.962, 13.007], [0.987, 2.714, 5.411], [4.481, 3.336, 10.44], [1.383, 4.032, 7.562], [1.86, 5.415, 5.399], [4.829, 0.07, 7.687], [1.092, 3.251, 10.048], [8.773, 1.535, 10.595], [2.594, 0.757, 6.484], [7.766, 3.491, 6.479], [8.462, 2.964, 13.542], [0.278, 0.039, 5.603], [2.464, 6.873, 5.869], [4.954, 5.492, 11.814], [0.528, 1.597, 7.792], [0.012, 7.24, 10.69], [1.073, 1.298, 6.262], [4.967, 6.999, 21.045], [10.208, 5.266, 19.1], [8.845, 5.176, 20.607], [2.538, 8.699, 24.307], [1.067, 8.702, 22.913], [0.014, 0.197, 17.314], [9.038, 8.71, 22.706], [2.54, 1.697, 24.306], [8.744, 8.664, 20.517], [10.12, 1.764, 19.308], [4.953, 5.148, 19.087], [1.392, 10.45, 24.727], [4.859, 2.032, 18.981], [2.539, 5.195, 24.304], [10.455, 3.448, 23.191], [2.444, 6.977, 20.777], [7.792, 5.201, 24.291], [3.837, 6.948, 24.676], [5.202, 6.95, 23.201], [0.907, 10.475, 19.373], [3.835, 10.448, 24.682], [7.661, 6.922, 20.924], [3.376, 9.482, 16.389], [2.3, 8.875, 18.961], [9.038, 1.7, 22.709], [2.353, 10.447, 20.861], [1.07, 5.198, 22.908], [5.199, 10.449, 23.203], [3.566, 5.185, 20.588], [1.61, 7.248, 17.254], [4.865, 10.39, 20.917], [10.241, 8.595, 19.115], [3.784, 8.703, 22.72], [4.97, 3.478, 21.094], [10.198, 6.916, 21.054], [2.204, 5.16, 19.013], [7.922, 0.827, 16.087], [6.314, 8.7, 22.907], [5.203, 3.448, 23.2], [1.01, 3.505, 19.404], [2.466, 3.436, 20.836], [6.316, 1.698, 22.914], [7.667, 2.062, 18.674], [10.457, 6.95, 23.189], [3.594, 8.79, 20.64], [9.089, 6.953, 24.659], [6.646, 10.447, 24.725], [7.791, 8.701, 24.292], [9.042, 5.201, 22.706], [6.28, 6.803, 19.449], [1.392, 3.45, 24.727], [9.087, 10.452, 24.669], [3.788, 1.696, 22.72], [10.237, 3.554, 21.048], [3.577, 1.668, 20.535], [0.138, 1.789, 12.565], [7.793, 1.698, 24.296], [10.454, 10.452, 23.194], [3.836, 3.445, 24.676], [9.285, 1.771, 17.454], [8.653, 1.614, 20.68], [6.316, 5.201, 22.906], [6.647, 3.453, 24.722], [1.394, 6.947, 24.722], [4.627, 8.146, 18.724], [9.086, 3.451, 24.662], [0.981, 6.877, 19.408], [3.788, 5.195, 22.72], [6.198, 3.491, 19.453], [1.07, 1.7, 22.911], [6.648, 6.951, 24.72], [7.688, 10.406, 20.426], [3.443, 9.838, 11.198], [0.381, 3.228, 17.233], [9.423, 7.875, 16.619], [6.044, 2.971, 15.581], [10.072, 9.073, 14.491], [8.723, 3.233, 16.08], [10.162, 10.412, 21.029], [10.084, 5.603, 15.905], [7.443, 5.166, 19.035], [7.64, 3.393, 20.9], [4.199, 6.78, 16.421], [10.366, 7.502, 12.308], [1.456, 0.395, 15.145], [3.879, 4.423, 15.346], [7.361, 2.084, 14.843], [2.091, 1.681, 19.029], [6.103, 10.44, 18.269], [3.273, 7.996, 17.325], [6.601, 0.942, 13.768], [7.321, 9.191, 12.496]]}, "structure_after_r2SCAN": {"cell_angstrom": [10.5, 10.5, 30.0], "elements": "O O Si O Si O Si O O O O Si O Si O O Si O O O O O O Si O O O O Si O O O Si Si Si O O Si O O Si O Si O O Si Si O O Si O Si Si O Si Si O O O O O O O O O O O Si O O Si Si O O Hf Hf O O O Hf Hf O O O O Hf Hf O Hf O Hf Hf O O O O O O O Hf Hf O O O O O O O O O Hf Hf O O O Hf Hf O O Hf O Hf O O O O Hf O Hf Hf O Hf Hf O O O O O Hf O Hf O O O Ba O Ba O O O O O O O O O Ba Ba W O Ba W O Ba", "tags": "00001100111011010101000000110000100001011011001110101111010001100100101011122122111212212221211121221111211112211212122221222111222112221212122111111111111111111111", "positions_angstrom": [[2.664, 7.051, 7.489], [5.564, 3.476, 7.961], [6.219, 0.589, 6.991], [2.446, 10.055, 8.901], [4.161, 4.06, 11.831], [5.239, 8.039, 11.944], [6.163, 3.412, 6.46], [1.375, 8.033, 5.457], [9.708, 9.929, 12.076], [6.603, 6.604, 10.049], [7.767, 8.164, 18.739], [8.824, 4.387, 7.278], [0.809, 0.516, 10.32], [10.139, 3.116, 13.217], [7.292, 1.156, 8.103], [0.914, 5.892, 10.381], [5.41, 6.345, 5.967], [4.025, 7.074, 9.873], [6.736, 7.254, 5.658], [9.358, 10.11, 9.121], [0.376, 8.959, 7.708], [8.032, 5.595, 7.958], [9.531, 3.603, 8.519], [0.558, 3.048, 8.541], [3.46, 4.846, 8.539], [6.916, 9.828, 6.256], [4.38, 3.29, 13.199], [6.891, 10.162, 10.294], [0.179, 8.973, 6.11], [4.008, 6.889, 5.273], [3.392, 2.081, 8.561], [5.607, 4.732, 5.643], [1.148, 4.477, 11.095], [7.649, 8.38, 6.448], [3.836, 6.4, 8.416], [9.908, 4.815, 6.138], [5.872, 1.86, 5.994], [10.068, 0.827, 11.293], [5.21, 6.528, 7.565], [0.841, 8.489, 10.139], [10.404, 3.988, 15.986], [7.77, 8.082, 8.059], [5.266, 6.802, 10.954], [9.095, 6.996, 10.027], [9.162, 8.438, 5.811], [3.307, 0.58, 7.938], [7.843, 6.806, 9.025], [0.517, 3.22, 14.61], [10.456, 4.312, 12.204], [0.934, 4.253, 6.032], [2.565, 4.478, 11.832], [4.21, 3.451, 8.825], [7.997, 0.451, 9.467], [1.691, 9.421, 13.032], [0.546, 9.788, 9.128], [0.165, 8.92, 13.014], [0.987, 2.714, 5.411], [4.522, 3.326, 10.425], [1.383, 4.032, 7.562], [1.86, 5.415, 5.399], [4.829, 0.07, 7.687], [1.103, 3.237, 10.046], [8.754, 1.497, 10.61], [2.594, 0.757, 6.484], [7.766, 3.491, 6.479], [8.555, 3.013, 13.609], [0.278, 0.039, 5.603], [2.464, 6.873, 5.869], [4.999, 5.462, 11.822], [0.528, 1.597, 7.792], [0.036, 7.214, 10.689], [1.073, 1.298, 6.262], [5.221, 6.921, 21.042], [10.459, 5.182, 19.096], [9.096, 5.096, 20.609], [2.794, 8.617, 24.307], [1.323, 8.62, 22.913], [0.204, 0.124, 17.29], [9.294, 8.628, 22.706], [2.796, 1.615, 24.306], [9.005, 8.587, 20.517], [10.375, 1.679, 19.294], [5.207, 5.077, 19.092], [1.648, 10.368, 24.728], [5.119, 1.95, 19.004], [2.795, 5.113, 24.304], [10.712, 3.366, 23.191], [2.698, 6.909, 20.764], [8.048, 5.118, 24.291], [4.093, 6.865, 24.677], [5.458, 6.867, 23.201], [1.157, 10.399, 19.369], [4.092, 10.366, 24.682], [7.913, 6.846, 20.933], [3.542, 9.464, 16.355], [2.575, 8.842, 18.948], [9.295, 1.617, 22.709], [2.598, 10.374, 20.864], [1.326, 5.115, 22.908], [5.456, 10.367, 23.204], [3.822, 5.107, 20.589], [1.882, 7.181, 17.268], [5.12, 10.305, 20.918], [10.51, 8.517, 19.115], [4.04, 8.621, 22.721], [5.218, 3.407, 21.097], [10.455, 6.833, 21.051], [2.458, 5.07, 19.022], [8.037, 0.89, 16.14], [6.57, 8.618, 22.908], [5.459, 3.366, 23.201], [1.268, 3.411, 19.402], [2.714, 3.352, 20.835], [6.572, 1.615, 22.914], [7.922, 2.002, 18.715], [10.713, 6.867, 23.19], [3.851, 8.717, 20.635], [9.345, 6.87, 24.659], [6.902, 10.365, 24.726], [8.047, 8.618, 24.293], [9.298, 5.119, 22.706], [6.541, 6.732, 19.456], [1.648, 3.367, 24.728], [9.343, 10.37, 24.669], [4.044, 1.614, 22.72], [10.484, 3.457, 21.042], [3.826, 1.589, 20.537], [0.134, 1.73, 12.557], [8.05, 1.616, 24.297], [10.71, 10.37, 23.194], [4.092, 3.362, 24.677], [9.504, 1.713, 17.452], [8.914, 1.55, 20.68], [6.572, 5.118, 22.907], [6.903, 3.37, 24.722], [1.65, 6.864, 24.722], [4.879, 8.074, 18.704], [9.343, 3.369, 24.662], [1.236, 6.782, 19.408], [4.044, 5.113, 22.72], [6.452, 3.419, 19.468], [1.326, 1.618, 22.912], [6.904, 6.869, 24.72], [7.955, 10.333, 20.432], [3.382, 9.669, 11.161], [0.636, 3.139, 17.217], [9.678, 7.786, 16.636], [6.191, 3.151, 15.667], [10.066, 9.047, 14.498], [8.93, 3.244, 16.144], [10.42, 10.337, 21.027], [10.452, 5.531, 15.877], [7.702, 5.095, 19.043], [7.887, 3.327, 20.921], [4.465, 6.826, 16.341], [10.387, 7.459, 12.306], [1.596, 0.361, 15.099], [3.949, 4.494, 15.266], [7.463, 2.188, 14.939], [2.351, 1.602, 19.017], [6.368, 10.368, 18.3], [3.52, 7.979, 17.306], [6.625, 1.072, 13.896], [7.231, 9.37, 12.546]]}, "run_times": ["melt and quench of 2 cells with the learned potential PET-MAD, 64 runs (164 atoms): 1,806 to 5,911 s each on 4 vCPUs (AMD EPYC, Intel Xeon).", "r²SCAN relaxation, 127 runs (164 atoms): 127 to 850 s each on 16 vCPUs (AMD EPYC, Intel Xeon).", "HSE06 single point, 4 runs (164 atoms): 457 to 719 s each on 16 vCPUs (AMD EPYC)."]}